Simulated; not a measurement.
{"formula": "LaCoIrSn2", "space_group": "P4/nmm", "property": "relaxed structure and formation energy", "method": {"name": "r²SCAN", "program": "dft", "known_error": "On magnetic metals in our tests, it missed measured formation enthalpies by 0.08 eV per atom and volumes by 2% on average. Its competing phases and elements may have used any of our builds. Put on one zero, their energies agreed within 0.13 meV per atom in nine of ten, but about one magnetic run in fifty ended in another state."}, "notes": ["A learned potential took the relaxation's first steps, and DFT finished it. No distortion of lower symmetry was looked for, except any that an order of spins or orbitals brings, so the crystal may be unstable against one.", "The values with spin–orbit coupling rest on a further run, with no atom moved and the spins started along c. All the others leave it out.", "The hull is built from a list of measured and predicted phases of these elements, in the same method. Most of those were relaxed by a learned potential and then loosely by DFT, which in a few left the potential's cell as it was.", "In our tests the cohesive energies of 22 transition metals missed by 0.4 eV per atom on average, and a compound carries its elements' errors in proportion.", "The states at the Fermi level are averaged over about 0.1 eV.", "A label such as Sn1 counts that element's sites, in the structure's order.", "Our list of phases has no other structure of this formula, so none was compared.", "r²SCAN puts the magnetic metals Cr, Fe and Co too low in energy beside many of their compounds, so one that has been made can seem unstable, most of all where that element is among its competing phases. In our tests, the formation energies of CoSb, Co₂P, Zr₂Co, HfCo₂, FeGe, FeSi and Cr₃Si lay about 0.1 to 0.2 eV per atom above measured ones, but those of Pt's alloys with Cr or Fe (CrPt₃, FePt, FePt₃ and Fe₃Pt) lay about as far below. r²SCAN puts grey tin, the reference for Sn, about 0.1 eV per atom too far below white tin, the metal (against the real difference in Mehl et al., arXiv:2010.07168). So a metal's formation energy can be about 0.1 eV too high for each Sn atom, as our fit to measured intermetallics also finds, with a wide scatter. That changes its energy above the hull only where elemental Sn is a competing phase.", "r²SCAN can give a metal moments that are too large, or that the real one lacks, and can choose the wrong order."], "caution": "Some of these results are doubtful; see the notes after them.", "values": {"formation_energy_eV_per_atom": -0.475, "energy_above_hull_meV_per_atom": 148, "cohesive_energy_eV_per_atom": 4.94, "band_gap_eV": 0.0, "states_at_fermi_level_per_eV_per_atom": 0.51, "unenhanced_sommerfeld_coefficient_mJ_per_K2_per_mol_of_atoms": 1.21, "density_g_per_cm3": 9.9, "volume_Å3_per_atom": 21.05, "magnetic_order": "antiferromagnetic", "kind_of_order_is_decided_in_this_method": true, "net_moment_μB_per_formula_unit": 0.0, "formation_energy_with_spin_orbit_eV_per_atom": -0.467, "band_gap_with_spin_orbit_eV": 0.0, "states_at_fermi_level_with_spin_orbit_per_eV_per_atom": 0.52, "dimensions_of_bonding": 3, "is_polar": false, "nearest_neighbours_Å": {"Co–Sn": 2.51, "Ir–Sn": 2.65, "La–Sn": 3.38}, "neighbours": {"La": "8 Sn (4 at 3.38 and 4 at 3.46 Å), 4 Co at 3.39 Å and 4 Ir at 3.48 Å [1 more Sn at 4.12 Å]", "Co": "5 Sn (1 at 2.51 and 4 at 2.61 Å) and 4 La at 3.39 Å", "Ir": "4 Sn at 2.65 Å, 4 Ir at 3.14 Å and 4 La at 3.48 Å", "Sn1": "4 Co at 2.61 Å, 4 Sn at 3.14 Å and 4 La at 3.46 Å [distorted cuboctahedron]", "Sn2": "1 Co at 2.51 Å, 4 Ir at 2.65 Å and 4 La at 3.38 Å"}, "lowest_mixture_of_other_formulas": [{"formula": "LaIrSn2", "space_group": "Cmcm", "share_of_atoms": 0.8, "formation_energy_eV_per_atom": -0.779, "structure_is_by_analogy": true}, {"formula": "Co", "share_of_atoms": 0.2}], "energy_above_that_mixture_meV_per_atom": 148}, "structure": {"origin_choice": 2, "cell": {"a": 4.445, "c": 10.655}, "sites": [["La", "2c", 0.25, 0.25, 0.2515], ["Co", "2c", 0.25, 0.25, 0.629], ["Ir", "2a", 0.75, 0.25, 0], ["Sn", "2b", 0.75, 0.25, 0.5], ["Sn", "2c", 0.25, 0.25, 0.8649]], "relaxed_in": "r²SCAN", "before_relaxation": {"source": "a calculated one from the Open Quantum Materials Database", "space_group": "P4/nmm", "origin_choice": 2, "cell": {"a": 4.476, "c": 10.489}, "sites": [["La", "2c", 0.25, 0.25, 0.2484], ["Co", "2c", 0.25, 0.25, 0.6232], ["Ir", "2a", 0.75, 0.25, 0], ["Sn", "2b", 0.75, 0.25, 0.5], ["Sn", "2c", 0.25, 0.25, 0.8596]]}}, "notes_on_the_results": {"notes": ["The formation energy is relative to double hcp La, ferromagnetic fcc Co (lower in r²SCAN than its usual form), fcc Ir and grey Sn.", "In its magnetic order, a distortion strains the crystal by up to 0.4%, which is averaged out in the structure that is given."]}, "run_times": {"relaxation_and_ground_state": ["The learned potential PET-OMat, first guess at the structure, which DFT may not use (10 atoms): 10 s on 4 vCPUs (Intel Xeon).", "r²SCAN single point, 10 runs: from 13 s (10 atoms, 75 k-points, spin-polarised) to 65 s (10 atoms, 192 k-points, spin-polarised, light settings) on 4 vCPUs (Intel Xeon), summing to 5.5 min.", "r²SCAN single point, 12 runs (spin-polarised): from 12 s (20 atoms, 96 k-points, light settings) to 52 s (10 atoms, 432 k-points) on 16 vCPUs, summing to 6.0 min.", "r²SCAN relaxation, 5 runs (spin-polarised): from 14 s (10 atoms, 196 k-points, 5 steps) to 64 s (20 atoms, 100 k-points, 6 steps) on 16 vCPUs, summing to 2.6 min.", "r²SCAN single point with band energies (20 atoms, 216 k-points, bands at 135 k-points, spin-polarised): 63 s on 16 vCPUs (AMD EPYC).", "r²SCAN single point with density of states (20 atoms, 75 k-points, 600-point k-mesh for the density of states, spin-polarised): 29 s on 16 vCPUs (AMD EPYC).", "r²SCAN+SOC single point with density of states (20 atoms, 75 k-points, 600-point k-mesh for the density of states): 6.0 min on 16 vCPUs (Intel Xeon).", "Together these used 4.7 vCPU-hours."]}}